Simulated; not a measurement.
{"formula": "Pd5ZnAl2", "space_group": "I4/mmm", "property": "orbital make-up of the electronic states", "method": {"name": "r²SCAN, with Löwdin's projections of the states", "program": "our DFT code", "known_error": "In our tests on 61 crystals, our DFT code and VASP agreed within 0.05 eV on a centre and 1 point on a share nine times in ten, but another choice of orbitals often changes a share by 10 to 60% of itself, and typically moves a centre by 0.1 eV, or by 0.3 for an early metal's d and 0.7 for a metal's p."}, "notes": ["Our DFT code projects the states on free atoms' orbitals, made orthogonal by Löwdin's method, and our own script averages over energy, so counts and shares are approximate.", "A shell's centre is the mean energy of the middle 80% of its filled states, over all its element's atoms, and its marks are the means around their 10% and 90% points. Its count includes its share of the bonds, so a formally empty shell has one too.", "In our tests against measurement (in arXiv:1505.05245 and arXiv:2007.11150), r²SCAN put the d states of Zn and Cd 1.6 to 3.2 eV too high.", "Energies are from the Fermi level, and states are counted down to −12 eV, or −17 for Zn 3d and Al 3p. A shell may have gaps between its marks, so its centre is a mean and needn't be a level. Weight in a distant band can pull a mark far out, and the centre too.", "Densities of states are of both spins, and are converged to about 5%, except beside narrow peaks and in dips. Those at the Fermi level are averaged over about 0.1 eV, so beside a steep edge they take in its tail.", "The rest of the states lies in shells that aren't named, such as most elements' outer s, or in no orbital, as between the atoms. Most metals' empty p shells aren't projected on, so their neighbours' counts and shares take in part of that weight."], "caution": "The crystal's structure or ground state is in some doubt; see the notes after the results.", "structure": {"cell": {"a": 4.078, "c": 13.791}, "sites": [["Pd", "2a", 0, 0, 0], ["Pd", "8g", 0, 0.5, 0.1363], ["Zn", "2b", 0, 0, 0.5], ["Al", "4e", 0, 0, 0.2485]], "relaxed_in": "r²SCAN", "starting_structure": "a calculated one from the Open Quantum Materials Database"}, "values": {"filled_shells": {"Pd 4d": {"electrons_per_atom": 9.4, "centre_eV": -3.35, "lower_mark_eV": -5.4, "upper_mark_eV": -1.4}, "Zn 3d": {"electrons_per_atom": 10.0, "centre_eV": -7.26, "lower_mark_eV": -7.4, "upper_mark_eV": -6.7}, "Al 3p": {"electrons_per_atom": 2.2, "centre_eV": -4.43, "lower_mark_eV": -7.8, "upper_mark_eV": -0.7}}, "states_at_the_fermi_level_per_eV_per_atom": 0.33, "mean_states_per_eV_per_atom_in_ranges_from_the_fermi_level": {"−1.5 to 0 eV": 0.61, "−0.3 to 0 eV": 0.35, "0 to 0.3 eV": 0.33, "0 to 1.5 eV": 0.29}, "shares_at_the_fermi_level_percent": {"Pd 4d": 46, "Al 3p": 28, "the rest": 25}, "states_at_the_fermi_level_per_eV_per_atom_of_its_element": {"Pd 4d": 0.25, "Zn 3d": 0.006, "Al 3p": 0.38}}, "ground_state": {"method": "r²SCAN", "program": "our DFT code", "energy_above_hull_meV_per_atom": 60, "magnetic_order": "none"}, "notes_on_the_results": {"notes": ["Within 1.5 eV of the Fermi level the density of states, per eV and atom and averaged over about 0.1 eV, is highest (1.47) at −1.05 eV. Within 1.5 eV of the Fermi level it is lowest (0.22) at +1.45 eV.", "The remaining notes are on the crystal's structure and ground state.", "Another structure of this formula, one from Alexandria in space group Pbam, lies 39 meV per atom below the crystal."]}, "run_times": {"this_property": ["Our DFT code, r²SCAN single point with density of states (8 atoms, 9×9×9 k-mesh, 17×17×17 k-mesh for the density of states): 23 s on 16 vCPUs (Intel Xeon)."]}}